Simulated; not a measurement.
{"formula": "YCuOSe", "space_group": "P4/nmm", "property": "surface energy and band edges", "of": {"face": "(0 0 1)", "termination": "half a plane of Cu, with Se at 1.59 Å beneath it as cut"}, "method": {"name": "r²SCAN on a slab, with HSE06 for the band edges that are marked so", "program": "dft", "known_error": "In our tests on ten faces, ionisation energies were on average 0.4 eV off in HSE06 and 0.8 in r²SCAN, and up to 1.1 and 1.7 too low (MgO), and seven faces' affinities 0.3 and 0.4 eV off on average, and up to 0.9 and 1.2; the surface energy is untested."}, "notes": ["The band edges are the crystal's own, and leave out the face's states in the gap.", "The cut leaves half of one plane on each side, and a face that ends in a whole plane can have very different values.", "The cut breaks 26.7 Cu–Se (2.50 Å) and 13.3 Cu–Cu (2.74 Å) bonds per nm², for the two new faces together.", "The Cu–Cu pairs were taken for bonds by their distances alone. Here those atoms are at most weakly bonded to each other, so those pairs are better read as contacts.", "The slab is bare and stoichiometric. A learned potential (PET-OMat) chose its cut and starting positions, from which r²SCAN relaxed it, with its middle held. A reconstruction may have been missed.", "The remaining notes are on the crystal's structure and ground state.", "r²SCAN puts Cu's and Ag's filled d levels too high, so such a compound's gap is typically 0.6 to 1.1 eV too narrow, and can close."], "values": {"surface_energy_J_per_m2": 0.73, "ionisation_energy_eV": 5.17, "electron_affinity_eV": 3.4, "ionisation_energy_hse06_eV": 5.67, "electron_affinity_hse06_eV": 3.24, "gap_at_face_eV": 1.09, "empty_surface_states_below_conduction_bottom_eV": 0.67, "tensile_surface_stress_averaged_over_directions_N_per_m": -1.6, "outer_atoms_move_out_from_slab_middle_A": {"Cu": -0.91}}, "structure": {"origin_choice": 2, "cell": {"a": 3.872, "c": 8.737}, "sites": [["Y", "2c", 0.25, 0.25, 0.3723], ["Cu", "2a", 0.75, 0.25, 0], ["O", "2b", 0.75, 0.25, 0.5], ["Se", "2c", 0.25, 0.25, 0.8185]], "relaxed_in": "r²SCAN", "starting_structure": "a calculated one from the Materials Cloud three-dimensional crystals database, as copied in the data set Massive Atomic Diversity", "slab": {"atoms": 48, "thickness_A": 26.2, "surface_cell": {"a": 5.48, "b": 5.48, "gamma": 90.0}}}, "ground_state": {"method": "r²SCAN", "program": "dft", "energy_above_hull_meV_per_atom": 13, "magnetic_order": "none"}, "run_times": {"this_property": ["The learned potential PET-OMat, first guess at the structure, which DFT may not use (8 atoms): 10 s on 4 vCPUs (Intel Xeon).", "The learned potential PET-OMat, screening and relaxations of candidate slabs, 3 runs (at most 128 atoms): from 41 s (1 face) to 5.0 min (12 faces) on 16 vCPUs, summing to 6.6 min.", "r²SCAN relaxation in a fixed cell, 8 runs (cell with vacuum): from 15 s (32 atoms, 9 k-points, 5 steps) to 40 s (48 atoms, 10 k-points, 6 steps) on 16 vCPUs (AMD EPYC), summing to 3.4 min.", "r²SCAN single point, 11 runs: from 9 s (8 atoms, 108 k-points) to 54 s (32 atoms, 16 k-points, cell with vacuum) on 4 vCPUs (AMD EPYC), summing to 5.6 min.", "r²SCAN single point, 4 runs (cell with vacuum): from 25 s (40 atoms, 18 k-points) to 34 s (48 atoms, 16 k-points) on 16 vCPUs (AMD EPYC), summing to 1.9 min.", "r²SCAN single point with band energies, 4 runs (cell with vacuum): from 32 s (40 atoms, 18 k-points, bands at 21 k-points) to 56 s (48 atoms, 16 k-points, bands at 28 k-points) on 16 vCPUs (AMD EPYC), summing to 2.9 min.", "r²SCAN single point with band energies, 2 runs (8 atoms, bands at 1 k-point): 9 s (72 k-points) and 9 s (64 k-points) on 4 vCPUs (AMD EPYC).", "HSE06 single point with band energies (8 atoms, 72 k-points, bands at 1 k-point): 16 s on 16 vCPUs (AMD EPYC).", "HSE06 single point, 4 runs (cell with vacuum): from 4.2 min (32 atoms, 9 k-points) to 23 min (32 atoms, 8 k-points) on 16 vCPUs (AMD EPYC), summing to 42 min.", "Together these used 16 vCPU-hours.", "These runs were for 4 cuts of its faces together."]}}